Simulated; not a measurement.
{"series": "exchange with a surface group, as the site's atoms change (reaction: SiH₄(g) + Cl* → H* + SiH₃Cl(g); crystal: Ge; face: (001)-2×1; cover of the other sites: Cl)", "what_changes": "the site's atoms", "about": "These values are gathered from the members' own records, and the series may have further members that aren't given here. A pair of members is compared in the methods that have both. The methods disagree on it if two put it in opposite orders, each by more than any stated margin, and it's otherwise too close to tell if one is within that margin. Signs are counted likewise. A percentage is null where the mean size is within the margin. Agreement between methods doesn't show that they're right.", "quantities": [{"quantity": "the barrier from the lowest earlier minimum on the surface to the saddle, in eV", "methods_and_checks": ["Plane-wave PAW DFT on slabs in the DFT code, with no zero-point terms. A learned potential proposed the structures, r²SCAN+rVV10 converged them, and any other method is a single point on those. This sort of step hasn't been checked against measurements. Where 17 of our saddles' energies from the gas were set against experiments, mostly for small molecules on silicon and metals, r²SCAN+rVV10 was off by 0.38 eV on average (70% of their mean size), and too low in 16. On the same structures the error was 0.30 eV (55%) in rev-vdW-DF2, 0.28 eV (51%) in RPBE. RPBE has no dispersion term, so can put a state that dispersion binds, as it does a large adsorbed molecule, far too high. The methods' agreement is therefore also counted without it. A value “on a cluster” is a hybrid's on the slab, corrected to the named method on a cluster that is cut from it, and so isn't independent of that hybrid's."], "members": [{"member": "at a surface Ge atom", "r²SCAN+rVV10": 1.23, "CCSD(T) on a cluster": 1.36, "HSE06-D3(BJ)": 1.2, "rev-vdW-DF2": 1.15, "RPBE": 1.56, "ωB97M-V": 1.28}, {"member": "at a surface Sn atom next to Ge", "r²SCAN+rVV10": 1.23, "CCSD(T) on a cluster": 1.49, "HSE06-D3(BJ)": 1.26, "rev-vdW-DF2": 1.18, "RPBE": 1.24, "ωB97M-V": 1.47}], "agreement": {"margin": 0.03, "all methods but CCSD(T) on a cluster and RPBE": {"on_each_member's_sign": {"agree": 2, "disagree": 0}, "on_each_pair's_order": {"agree": 0, "disagree": 0, "too_close_to_tell": 1}}, "all methods": {"on_each_member's_sign": {"agree": 2, "disagree": 0}, "on_each_pair's_order": {"agree": 0, "disagree": 1}}, "HSE06-D3(BJ) against r²SCAN+rVV10": {"on_each_member's_sign": {"agree": 2, "disagree": 0}, "on_each_pair's_order": {"agree": 0, "disagree": 0, "too_close_to_tell": 1}, "mean_difference": 0.0, "mean_absolute_difference_as_percent_of_the_mean_size": 2.4, "mean_absolute_difference_in_changes_between_members_as_percent_of_their_mean_size": null}, "rev-vdW-DF2 against r²SCAN+rVV10": {"on_each_member's_sign": {"agree": 2, "disagree": 0}, "on_each_pair's_order": {"agree": 0, "disagree": 0, "too_close_to_tell": 1}, "mean_difference": -0.065, "mean_absolute_difference_as_percent_of_the_mean_size": 5.3, "mean_absolute_difference_in_changes_between_members_as_percent_of_their_mean_size": null}, "ωB97M-V against r²SCAN+rVV10": {"on_each_member's_sign": {"agree": 2, "disagree": 0}, "on_each_pair's_order": {"agree": 0, "disagree": 0, "too_close_to_tell": 1}, "mean_difference": 0.145, "mean_absolute_difference_as_percent_of_the_mean_size": 11.8, "mean_absolute_difference_in_changes_between_members_as_percent_of_their_mean_size": null}, "CCSD(T) on a cluster against r²SCAN+rVV10": {"on_each_member's_sign": {"agree": 2, "disagree": 0}, "on_each_pair's_order": {"agree": 0, "disagree": 0, "too_close_to_tell": 1}, "mean_difference": 0.195, "mean_absolute_difference_as_percent_of_the_mean_size": 15.9, "mean_absolute_difference_in_changes_between_members_as_percent_of_their_mean_size": null}, "RPBE against r²SCAN+rVV10": {"on_each_member's_sign": {"agree": 2, "disagree": 0}, "on_each_pair's_order": {"agree": 0, "disagree": 0, "too_close_to_tell": 1}, "mean_difference": 0.17, "mean_absolute_difference_as_percent_of_the_mean_size": 13.8, "mean_absolute_difference_in_changes_between_members_as_percent_of_their_mean_size": null}}}, {"quantity": "the largest rise on the whole way from the reactants to the products, any desorption included, in eV", "methods_and_checks": ["Plane-wave PAW DFT on slabs in the DFT code, with no zero-point terms. A learned potential proposed the structures, r²SCAN+rVV10 converged them, and any other method is a single point on those. This sort of step hasn't been checked against measurements. Where 17 of our saddles' energies from the gas were set against experiments, mostly for small molecules on silicon and metals, r²SCAN+rVV10 was off by 0.38 eV on average (70% of their mean size), and too low in 16. On the same structures the error was 0.30 eV (55%) in rev-vdW-DF2, 0.28 eV (51%) in RPBE. RPBE has no dispersion term, so can put a state that dispersion binds, as it does a large adsorbed molecule, far too high. The methods' agreement is therefore also counted without it. A value “on a cluster” is a hybrid's on the slab, corrected to the named method on a cluster that is cut from it, and so isn't independent of that hybrid's."], "members": [{"member": "at a surface Ge atom", "r²SCAN+rVV10": 1.23, "CCSD(T) on a cluster": 1.36, "HSE06-D3(BJ)": 1.2, "rev-vdW-DF2": 1.15, "RPBE": 1.88, "ωB97M-V": 1.28}, {"member": "at a surface Sn atom next to Ge", "r²SCAN+rVV10": 1.23, "CCSD(T) on a cluster": 1.49, "HSE06-D3(BJ)": 1.26, "rev-vdW-DF2": 1.18, "RPBE": 1.58, "ωB97M-V": 1.47}], "agreement": {"margin": 0.03, "all methods but CCSD(T) on a cluster and RPBE": {"on_each_member's_sign": {"agree": 2, "disagree": 0}, "on_each_pair's_order": {"agree": 0, "disagree": 0, "too_close_to_tell": 1}}, "all methods": {"on_each_member's_sign": {"agree": 2, "disagree": 0}, "on_each_pair's_order": {"agree": 0, "disagree": 1}}, "HSE06-D3(BJ) against r²SCAN+rVV10": {"on_each_member's_sign": {"agree": 2, "disagree": 0}, "on_each_pair's_order": {"agree": 0, "disagree": 0, "too_close_to_tell": 1}, "mean_difference": 0.0, "mean_absolute_difference_as_percent_of_the_mean_size": 2.4, "mean_absolute_difference_in_changes_between_members_as_percent_of_their_mean_size": null}, "rev-vdW-DF2 against r²SCAN+rVV10": {"on_each_member's_sign": {"agree": 2, "disagree": 0}, "on_each_pair's_order": {"agree": 0, "disagree": 0, "too_close_to_tell": 1}, "mean_difference": -0.065, "mean_absolute_difference_as_percent_of_the_mean_size": 5.3, "mean_absolute_difference_in_changes_between_members_as_percent_of_their_mean_size": null}, "ωB97M-V against r²SCAN+rVV10": {"on_each_member's_sign": {"agree": 2, "disagree": 0}, "on_each_pair's_order": {"agree": 0, "disagree": 0, "too_close_to_tell": 1}, "mean_difference": 0.145, "mean_absolute_difference_as_percent_of_the_mean_size": 11.8, "mean_absolute_difference_in_changes_between_members_as_percent_of_their_mean_size": null}, "CCSD(T) on a cluster against r²SCAN+rVV10": {"on_each_member's_sign": {"agree": 2, "disagree": 0}, "on_each_pair's_order": {"agree": 0, "disagree": 0, "too_close_to_tell": 1}, "mean_difference": 0.195, "mean_absolute_difference_as_percent_of_the_mean_size": 15.9, "mean_absolute_difference_in_changes_between_members_as_percent_of_their_mean_size": null}, "RPBE against r²SCAN+rVV10": {"on_each_member's_sign": {"agree": 2, "disagree": 0}, "on_each_pair's_order": {"agree": 0, "disagree": 0, "too_close_to_tell": 1}, "mean_difference": 0.5, "mean_absolute_difference_as_percent_of_the_mean_size": 40.7, "mean_absolute_difference_in_changes_between_members_as_percent_of_their_mean_size": null}}}, {"quantity": "the saddle's energy from the gas, in eV", "methods_and_checks": ["Plane-wave PAW DFT on slabs in the DFT code, with no zero-point terms. A learned potential proposed the structures, r²SCAN+rVV10 converged them, and any other method is a single point on those. This sort of step hasn't been checked against measurements. Where 17 of our saddles' energies from the gas were set against experiments, mostly for small molecules on silicon and metals, r²SCAN+rVV10 was off by 0.38 eV on average (70% of their mean size), and too low in 16. On the same structures the error was 0.30 eV (55%) in rev-vdW-DF2, 0.28 eV (51%) in RPBE. RPBE has no dispersion term, so can put a state that dispersion binds, as it does a large adsorbed molecule, far too high. The methods' agreement is therefore also counted without it. A value “on a cluster” is a hybrid's on the slab, corrected to the named method on a cluster that is cut from it, and so isn't independent of that hybrid's."], "members": [{"member": "at a surface Ge atom", "r²SCAN+rVV10": 1.11, "CCSD(T) on a cluster": 1.2, "HSE06-D3(BJ)": 1.03, "rev-vdW-DF2": 1.05, "RPBE": 1.88, "ωB97M-V": 1.11}, {"member": "at a surface Sn atom next to Ge", "r²SCAN+rVV10": 1.05, "CCSD(T) on a cluster": 1.27, "HSE06-D3(BJ)": 1.03, "rev-vdW-DF2": 1.03, "RPBE": 1.58, "ωB97M-V": 1.23}], "agreement": {"margin": 0.03, "all methods but CCSD(T) on a cluster and RPBE": {"on_each_member's_sign": {"agree": 2, "disagree": 0}, "on_each_pair's_order": {"agree": 0, "disagree": 1}}, "all methods": {"on_each_member's_sign": {"agree": 2, "disagree": 0}, "on_each_pair's_order": {"agree": 0, "disagree": 1}}, "HSE06-D3(BJ) against r²SCAN+rVV10": {"on_each_member's_sign": {"agree": 2, "disagree": 0}, "on_each_pair's_order": {"agree": 0, "disagree": 0, "too_close_to_tell": 1}, "mean_difference": -0.05, "mean_absolute_difference_as_percent_of_the_mean_size": 4.6, "mean_absolute_difference_in_changes_between_members_as_percent_of_their_mean_size": 100.0}, "rev-vdW-DF2 against r²SCAN+rVV10": {"on_each_member's_sign": {"agree": 2, "disagree": 0}, "on_each_pair's_order": {"agree": 0, "disagree": 0, "too_close_to_tell": 1}, "mean_difference": -0.04, "mean_absolute_difference_as_percent_of_the_mean_size": 3.7, "mean_absolute_difference_in_changes_between_members_as_percent_of_their_mean_size": 66.7}, "ωB97M-V against r²SCAN+rVV10": {"on_each_member's_sign": {"agree": 2, "disagree": 0}, "on_each_pair's_order": {"agree": 0, "disagree": 1}, "mean_difference": 0.09, "mean_absolute_difference_as_percent_of_the_mean_size": 8.3, "mean_absolute_difference_in_changes_between_members_as_percent_of_their_mean_size": 300.0}, "CCSD(T) on a cluster against r²SCAN+rVV10": {"on_each_member's_sign": {"agree": 2, "disagree": 0}, "on_each_pair's_order": {"agree": 0, "disagree": 1}, "mean_difference": 0.155, "mean_absolute_difference_as_percent_of_the_mean_size": 14.4, "mean_absolute_difference_in_changes_between_members_as_percent_of_their_mean_size": 216.7}, "RPBE against r²SCAN+rVV10": {"on_each_member's_sign": {"agree": 2, "disagree": 0}, "on_each_pair's_order": {"agree": 1, "disagree": 0}, "mean_difference": 0.65, "mean_absolute_difference_as_percent_of_the_mean_size": 60.2, "mean_absolute_difference_in_changes_between_members_as_percent_of_their_mean_size": 400.0}}}, {"quantity": "the adsorption energy, in eV", "methods_and_checks": ["Plane-wave PAW DFT on slabs in the DFT code, with no zero-point terms. A learned potential proposed the structures, r²SCAN+rVV10 converged them, and any other method is a single point on those. This sort of step hasn't been checked against measurements. Where 17 of our saddles' energies from the gas were set against experiments, mostly for small molecules on silicon and metals, r²SCAN+rVV10 was off by 0.38 eV on average (70% of their mean size), and too low in 16. On the same structures the error was 0.30 eV (55%) in rev-vdW-DF2, 0.28 eV (51%) in RPBE. RPBE has no dispersion term, so can put a state that dispersion binds, as it does a large adsorbed molecule, far too high. The methods' agreement is therefore also counted without it. A value “on a cluster” is a hybrid's on the slab, corrected to the named method on a cluster that is cut from it, and so isn't independent of that hybrid's."], "members": [{"member": "at a surface Ge atom", "r²SCAN+rVV10": -0.12, "CCSD(T) on a cluster": -0.16, "HSE06-D3(BJ)": -0.17, "rev-vdW-DF2": -0.1, "RPBE": 0.32, "ωB97M-V": -0.17}, {"member": "at a surface Sn atom next to Ge", "r²SCAN+rVV10": -0.18, "CCSD(T) on a cluster": -0.23, "HSE06-D3(BJ)": -0.23, "rev-vdW-DF2": -0.15, "RPBE": 0.34, "ωB97M-V": -0.25}], "agreement": {"margin": 0.03, "all methods but CCSD(T) on a cluster and RPBE": {"on_each_member's_sign": {"agree": 2, "disagree": 0}, "on_each_pair's_order": {"agree": 1, "disagree": 0}}, "all methods": {"on_each_member's_sign": {"agree": 0, "disagree": 2}, "on_each_pair's_order": {"agree": 0, "disagree": 0, "too_close_to_tell": 1}}, "HSE06-D3(BJ) against r²SCAN+rVV10": {"on_each_member's_sign": {"agree": 2, "disagree": 0}, "on_each_pair's_order": {"agree": 1, "disagree": 0}, "mean_difference": -0.05, "mean_absolute_difference_as_percent_of_the_mean_size": 33.3, "mean_absolute_difference_in_changes_between_members_as_percent_of_their_mean_size": 0.0}, "rev-vdW-DF2 against r²SCAN+rVV10": {"on_each_member's_sign": {"agree": 2, "disagree": 0}, "on_each_pair's_order": {"agree": 1, "disagree": 0}, "mean_difference": 0.025, "mean_absolute_difference_as_percent_of_the_mean_size": 16.7, "mean_absolute_difference_in_changes_between_members_as_percent_of_their_mean_size": 16.7}, "ωB97M-V against r²SCAN+rVV10": {"on_each_member's_sign": {"agree": 2, "disagree": 0}, "on_each_pair's_order": {"agree": 1, "disagree": 0}, "mean_difference": -0.06, "mean_absolute_difference_as_percent_of_the_mean_size": 40.0, "mean_absolute_difference_in_changes_between_members_as_percent_of_their_mean_size": 33.3}, "CCSD(T) on a cluster against r²SCAN+rVV10": {"on_each_member's_sign": {"agree": 2, "disagree": 0}, "on_each_pair's_order": {"agree": 1, "disagree": 0}, "mean_difference": -0.045, "mean_absolute_difference_as_percent_of_the_mean_size": 30.0, "mean_absolute_difference_in_changes_between_members_as_percent_of_their_mean_size": 16.7}, "RPBE against r²SCAN+rVV10": {"on_each_member's_sign": {"agree": 0, "disagree": 2}, "on_each_pair's_order": {"agree": 0, "disagree": 0, "too_close_to_tell": 1}, "mean_difference": 0.48, "mean_absolute_difference_as_percent_of_the_mean_size": 320.0, "mean_absolute_difference_in_changes_between_members_as_percent_of_their_mean_size": 133.3}}}, {"quantity": "the reaction energy, in eV", "methods_and_checks": ["Plane-wave PAW DFT on slabs in the DFT code, with no zero-point terms. A learned potential proposed the structures, r²SCAN+rVV10 converged them, and any other method is a single point on those. This sort of step hasn't been checked against measurements. Where 17 of our saddles' energies from the gas were set against experiments, mostly for small molecules on silicon and metals, r²SCAN+rVV10 was off by 0.38 eV on average (70% of their mean size), and too low in 16. On the same structures the error was 0.30 eV (55%) in rev-vdW-DF2, 0.28 eV (51%) in RPBE. RPBE has no dispersion term, so can put a state that dispersion binds, as it does a large adsorbed molecule, far too high. The methods' agreement is therefore also counted without it. A value “on a cluster” is a hybrid's on the slab, corrected to the named method on a cluster that is cut from it, and so isn't independent of that hybrid's."], "members": [{"member": "at a surface Ge atom", "r²SCAN+rVV10": -0.24, "CCSD(T) on a cluster": -0.31, "HSE06-D3(BJ)": -0.2, "rev-vdW-DF2": -0.17, "RPBE": -0.33, "ωB97M-V": -0.29}, {"member": "at a surface Sn atom next to Ge", "r²SCAN+rVV10": -0.06, "CCSD(T) on a cluster": -0.12, "HSE06-D3(BJ)": -0.05, "rev-vdW-DF2": -0.03, "RPBE": -0.15, "ωB97M-V": -0.14}], "agreement": {"margin": 0.03, "all methods but CCSD(T) on a cluster and RPBE": {"on_each_member's_sign": {"agree": 1, "disagree": 0, "too_close_to_tell": 1}, "on_each_pair's_order": {"agree": 1, "disagree": 0}}, "all methods": {"on_each_member's_sign": {"agree": 1, "disagree": 0, "too_close_to_tell": 1}, "on_each_pair's_order": {"agree": 1, "disagree": 0}}, "HSE06-D3(BJ) against r²SCAN+rVV10": {"on_each_member's_sign": {"agree": 2, "disagree": 0}, "on_each_pair's_order": {"agree": 1, "disagree": 0}, "mean_difference": 0.025, "mean_absolute_difference_as_percent_of_the_mean_size": 16.7, "mean_absolute_difference_in_changes_between_members_as_percent_of_their_mean_size": 16.7}, "rev-vdW-DF2 against r²SCAN+rVV10": {"on_each_member's_sign": {"agree": 1, "disagree": 0, "too_close_to_tell": 1}, "on_each_pair's_order": {"agree": 1, "disagree": 0}, "mean_difference": 0.05, "mean_absolute_difference_as_percent_of_the_mean_size": 33.3, "mean_absolute_difference_in_changes_between_members_as_percent_of_their_mean_size": 22.2}, "ωB97M-V against r²SCAN+rVV10": {"on_each_member's_sign": {"agree": 2, "disagree": 0}, "on_each_pair's_order": {"agree": 1, "disagree": 0}, "mean_difference": -0.065, "mean_absolute_difference_as_percent_of_the_mean_size": 43.3, "mean_absolute_difference_in_changes_between_members_as_percent_of_their_mean_size": 16.7}, "CCSD(T) on a cluster against r²SCAN+rVV10": {"on_each_member's_sign": {"agree": 2, "disagree": 0}, "on_each_pair's_order": {"agree": 1, "disagree": 0}, "mean_difference": -0.065, "mean_absolute_difference_as_percent_of_the_mean_size": 43.3, "mean_absolute_difference_in_changes_between_members_as_percent_of_their_mean_size": 5.6}, "RPBE against r²SCAN+rVV10": {"on_each_member's_sign": {"agree": 2, "disagree": 0}, "on_each_pair's_order": {"agree": 1, "disagree": 0}, "mean_difference": -0.09, "mean_absolute_difference_as_percent_of_the_mean_size": 60.0, "mean_absolute_difference_in_changes_between_members_as_percent_of_their_mean_size": 0.0}}}]}